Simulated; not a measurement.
{"formula": "VCr2C2", "space_group": "Cmcm", "property": "altermagnetism and spin splitting", "method": {"name": "r²SCAN", "program": "dft", "known_error": "Its classing of a given order agreed with a second analysis for all 137 antiferromagnets in our tests, so it is as sure as the calculated order and structure."}, "notes": ["The remaining notes are on the crystal's structure and ground state.", "r²SCAN puts the magnetic metals Cr, Fe and Co too low in energy beside many of their compounds, so one that has been made can seem unstable, most of all where that element is among its competing phases.", "r²SCAN can give a metal moments that are too large, or that the real one lacks, and can choose the wrong order."], "caution": "The crystal's structure or ground state is in some doubt; see the notes after the results.", "values": {"is_altermagnet": false, "largest_spin_moment_within_a_sphere_μB": 1.83, "best_other_order_less_best_altermagnet_meV_per_magnetic_atom": -140}, "structure": {"cell": {"a": 2.877, "b": 9.451, "c": 7.074}, "sites": [["V", "4c", 0, 0.0918, 0.25], ["Cr", "8f", 0, 0.3573, 0.0797], ["C", "4a", 0, 0, 0], ["C", "4c", 0, 0.7375, 0.25]], "relaxed_in": "r²SCAN", "starting_structure": "a calculated one from the Alexandria database"}, "ground_state": {"method": "r²SCAN", "program": "dft", "energy_above_hull_meV_per_atom": 79, "magnetic_order": "antiferromagnetic"}, "notes_on_the_results": {"notes": ["In the calculated order, spins are opposed in all of the Cr–Cr pairs at 2.41 Å and in half at 2.73 Å. The real crystal's pattern can be another.", "It isn't an altermagnet, since a translation takes one spin's atoms to the other's, which makes the two spins' bands the same at every k-point. Of the orders that were searched, the best altermagnet lies 140 meV per Cr higher. That compares the best order of each sort on the structure and k-points of the search's rougher runs, and so leaves out what each gains by relaxing.", "The remaining notes are on the crystal's structure and ground state.", "In its magnetic order, a distortion shifts atoms by up to 0.02 Å, which is averaged out in the structure that is given."]}}